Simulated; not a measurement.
{"material": "amorphous Si₇₃Ti₁₇B₁₀ oxide", "family": "silicate glasses and oxynitrides", "design": {"base": "Si", "second": "Ti", "second_percent": 17, "third": "B", "third_percent": 10, "fourth": null, "fourth_percent": 0, "nitrogen": 0}, "nominal_atomic_percent": {"B": 3.39, "O": 66.1, "Si": 24.75, "Ti": 5.76}, "method": "One cell of this glass, which learned potentials quenched from the melt and DFT then relaxed. One cell's values scatter about the glass's. Springs kept the hot anions from pairing. So fast a quench leaves more disorder than a real glass has, and the composition may really crystallise or unmix. VASP then calculated the cells in r²SCAN+rVV10 at one k-point, without spin. A cell counts as relaxed if no force is over 0.15 eV/Å. A learned potential proposes how the ions follow a strain or a field, and directions in which it slides are pinned. That can leave one cell's modulus a fifth too high. The moduli are Voigt's averages, an upper bound. Neighbours are counted within 1.32 times the cation's usual distance to its three nearest anions, and their means are over the cations. The mean bond length averages each kind of bond's median. The formation energy is from the elements' crystals and molecules, whose runs had their own cutoff and k-meshes, with no correction. The electrons' responses are plain r²SCAN's. The spectrum is of independent electrons on a finer mesh, with the empty bands raised by HSE06's shift. Tauc's line is fitted where α is 30,000 to 200,000 per cm, and no gap is given where it ends well below the cells' lowest transitions. The index is at 633 nm, from ε∞ in a finite field, with that spectrum's dispersion.", "check_against_measurements": {"summary": "Against measurements on dense films and bulk glasses of oxides and oxynitrides, this method's mean error, and its root-mean-square error in a change, were: density 1% low and 5% (45 cases); Young's modulus 18% low and 21% (29 cases); index 1% high and 3% (34 cases); dielectric constant κ 3% low and 37% (76 cases); Tauc gap 13% low and 23% (31 cases, and 1 with no value). Over amorphous materials of all sorts, they were 1% high and 2% for 50 bond lengths, and 1% high and 13% for 53 coordination numbers. No formation energy or thermal conductivity was compared.", "properties": {"density": {"bar": "met", "least_change_taken_as_resolved": "12%"}, "Young's modulus": {"bar": "missed, with an error in a change of 21% (23% among films), against a bar of 11% and 64% for predicting no change", "least_change_taken_as_resolved": "26%"}, "refractive index": {"bar": "missed, with an error in a change of 4.1% among films, against a bar of 3.5% and 19% for predicting no change", "least_change_taken_as_resolved": "7%"}, "dielectric constant κ": {"bar": "missed, with an error in a change of 37% (45% among films), against a bar of 15% and 90% for predicting no change", "least_change_taken_as_resolved": "57%"}, "Tauc gap": {"bar": "missed, with an error in a change of 23%, against a bar of 9% and 39% for predicting no change", "least_change_taken_as_resolved": "26%"}, "mean bond length": {"bar": "missed, with an error in a change of 2.7% among films, against a bar of 2% and 22% for predicting no change", "least_change_taken_as_resolved": "4%"}, "mean coordination number": {"bar": "missed, with an error in a change of 13% (15% among films), against a bar of 10% and 69% for predicting no change", "least_change_taken_as_resolved": "17%"}}}, "atoms_in_the_cell": {"B": 2, "O": 65, "Si": 25, "Ti": 6}, "density_g_per_cm3": 2.492, "youngs_modulus_gpa": 58.791, "mean_coordination": 4.03, "mean_bond_length_angstrom": 1.65, "formation_energy_ev_per_atom": -2.984, "static_dielectric_constant": 5.429, "refractive_index": 1.616, "tauc_gap_ev": 4.204, "bulk_modulus_gpa": 31.446, "shear_modulus_gpa": 24.735, "electronic_dielectric_constant": 2.554, "hse06_gap_between_levels_at_gamma_ev": 4.129, "failures": [], "structure_from_the_learned_potential": {"cubic_cell_side_angstrom": 11.095, "positions_angstrom": {"B": [[7.909, 9.072, 7.251], [6.338, 8.037, 0.218]], "O": [[0.584, 9.912, 7.45], [5.223, 7.41, 8.342], [0.584, 7.213, 7.965], [6.979, 3.07, 10.348], [4.501, 2.057, 3.192], [0.43, 4.273, 4.559], [9.433, 9.799, 2.735], [4.704, 2.717, 5.84], [7.839, 2.721, 1.803], [9.176, 5.24, 4.111], [5.512, 9.139, 0.003], [2.551, 9.236, 4.923], [8.973, 1.311, 3.644], [7.999, 1.409, 8.488], [2.906, 8.042, 1.966], [5.519, 1.152, 7.802], [5.594, 6.246, 6.001], [7.04, 6.628, 3.822], [5.793, 7.163, 1.134], [2.295, 3.955, 10.492], [6.553, 0.608, 3.035], [0.706, 8.753, 3.015], [10.941, 3.519, 10.944], [1.294, 9.097, 9.741], [3.288, 10.898, 6.855], [0.847, 4.438, 8.274], [9.246, 9.191, 7.216], [2.89, 7.176, 10.373], [7.097, 10.092, 7.704], [2.891, 3.744, 4.236], [3.962, 10.952, 9.717], [3.33, 5.002, 8.277], [0.16, 7.321, 0.407], [3.831, 5.532, 1.628], [9.511, 7.759, 4.295], [7.525, 7.743, 10.728], [8.688, 4.74, 0.23], [6.26, 4.586, 1.345], [2.731, 8.457, 7.518], [4.158, 10.45, 3.196], [4.888, 0.53, 1.002], [6.668, 3.465, 7.698], [9.838, 0.605, 6.577], [8.889, 6.928, 1.942], [10.829, 0.272, 1.013], [8.289, 0.313, 1.15], [10.261, 5.545, 6.619], [9.13, 3.606, 8.96], [2.686, 2.398, 8.389], [4.901, 8.844, 6.157], [5.473, 4.437, 4.088], [1.939, 6.012, 3.343], [9.515, 9.247, 0.175], [7.325, 7.944, 6.815], [1.626, 0.299, 2.939], [9.454, 3.269, 5.774], [1.323, 3.844, 2.022], [6.465, 0.134, 10.053], [1.764, 1.714, 0.591], [10.679, 9.888, 5.051], [7.117, 1.648, 5.783], [10.152, 5.821, 9.475], [4.418, 6.863, 3.795], [5.079, 5.457, 10.337], [2.07, 10.076, 0.917]], "Si": [[3.27, 6.651, 2.68], [10.414, 9.002, 3.744], [1.27, 8.658, 8.216], [5.16, 10.676, 10.831], [1.323, 3.27, 0.512], [3.363, 9.337, 6.287], [7.899, 1.233, 2.418], [5.222, 5.693, 0.822], [1.631, 4.439, 3.505], [10.364, 10.177, 6.579], [4.402, 3.226, 4.29], [5.731, 7.622, 6.838], [11.018, 5.766, 8.034], [6.014, 2.366, 6.684], [7.435, 3.76, 0.665], [4.979, 0.594, 2.641], [9.815, 4.385, 10.204], [8.628, 6.647, 3.53], [6.843, 0.312, 8.538], [7.674, 2.949, 8.891], [2.286, 3.921, 8.855], [9.556, 10.426, 1.258], [1.307, 0.349, 1.347], [5.656, 6.026, 4.399], [10.13, 4.645, 5.266]], "Ti": [[2.406, 9.688, 3.124], [3.606, 0.829, 8.251], [1.697, 8.255, 0.24], [4.014, 6.397, 9.231], [9.334, 7.46, 0.288], [8.907, 1.633, 5.416]]}}, "structure_relaxed_by_dft": {"cubic_cell_side_angstrom": 11.097, "positions_angstrom": {"B": [[7.895, 9.083, 7.239], [6.347, 8.039, 0.226]], "O": [[0.569, 9.92, 7.452], [5.23, 7.449, 8.361], [0.586, 7.225, 7.979], [6.972, 3.076, 10.349], [4.542, 2.026, 3.21], [0.422, 4.216, 4.558], [9.409, 9.812, 2.718], [4.701, 2.699, 5.845], [7.804, 2.719, 1.815], [9.216, 5.275, 4.1], [5.517, 9.132, 11.074], [2.527, 9.197, 4.926], [8.99, 1.311, 3.627], [7.996, 1.395, 8.504], [2.893, 8.033, 1.985], [5.515, 1.136, 7.806], [5.57, 6.238, 6.02], [7.04, 6.624, 3.852], [5.789, 7.177, 1.149], [2.312, 3.968, 10.488], [6.576, 0.544, 3.002], [0.684, 8.779, 2.992], [10.953, 3.517, 10.937], [1.249, 9.103, 9.769], [3.286, 10.918, 6.819], [0.879, 4.448, 8.262], [9.23, 9.232, 7.172], [2.869, 7.187, 10.404], [7.077, 10.073, 7.75], [2.895, 3.712, 4.215], [3.958, 10.938, 9.689], [3.355, 5.042, 8.281], [0.154, 7.282, 0.423], [3.825, 5.531, 1.633], [9.491, 7.808, 4.309], [7.544, 7.735, 10.753], [8.696, 4.728, 0.239], [6.264, 4.604, 1.35], [2.728, 8.496, 7.548], [4.174, 10.415, 3.221], [4.85, 0.501, 1.012], [6.667, 3.446, 7.691], [9.847, 0.648, 6.583], [8.89, 6.945, 1.96], [10.867, 0.254, 1.023], [8.323, 0.342, 1.111], [10.296, 5.558, 6.603], [9.129, 3.599, 8.963], [2.733, 2.42, 8.379], [4.884, 8.839, 6.154], [5.476, 4.425, 4.098], [1.935, 5.992, 3.366], [9.55, 9.248, 0.163], [7.314, 7.953, 6.793], [1.663, 0.3, 2.938], [9.393, 3.301, 5.773], [1.322, 3.844, 2.013], [6.447, 0.161, 10.082], [1.783, 1.719, 0.58], [10.676, 9.948, 5.031], [7.114, 1.615, 5.77], [10.162, 5.806, 9.461], [4.417, 6.847, 3.801], [5.084, 5.486, 10.344], [2.111, 10.077, 0.92]], "Si": [[3.26, 6.638, 2.695], [10.401, 9.038, 3.741], [1.256, 8.675, 8.233], [5.14, 10.668, 10.832], [1.336, 3.274, 0.5], [3.349, 9.34, 6.285], [7.909, 1.224, 2.406], [5.22, 5.706, 0.833], [1.625, 4.413, 3.508], [10.363, 10.216, 6.568], [4.411, 3.207, 4.292], [5.722, 7.625, 6.844], [11.038, 5.767, 8.029], [6.016, 2.338, 6.681], [7.428, 3.762, 0.668], [4.991, 0.558, 2.648], [9.818, 4.379, 10.204], [8.627, 6.675, 3.55], [6.833, 0.303, 8.562], [7.674, 2.942, 8.893], [2.319, 3.943, 8.849], [9.572, 10.436, 1.241], [1.342, 0.352, 1.344], [5.654, 6.015, 4.418], [10.134, 4.643, 5.264]], "Ti": [[2.416, 9.681, 3.123], [3.601, 0.824, 8.236], [1.678, 8.251, 0.257], [4.019, 6.433, 9.251], [9.345, 7.466, 0.307], [8.907, 1.645, 5.399]]}}, "run_times": ["melt and quench on the learned potential PET-MAD-S 1.6 (with VASP's single points, to correct its pressure), 6 runs (97 to 103 atoms): 7,394 to 7,955 s each on 4 vCPUs (AMD EPYC, Intel Xeon).", "r²SCAN+rVV10 relaxation in VASP, 6 runs (97 to 103 atoms): 425 to 1,317 s each on 16 vCPUs (AMD EPYC).", "r²SCAN response to a field in VASP, 4 runs (97 to 103 atoms): 1,004 to 1,647 s each on 16 vCPUs (AMD EPYC, Intel Xeon).", "r²SCAN+rVV10 force constants in VASP, 4 runs (97 to 103 atoms): 687 to 1,005 s each on 16 vCPUs (AMD EPYC).", "r²SCAN+rVV10 elastic constants in VASP, 6 runs (97 to 103 atoms): 813 to 1,716 s each on 16 vCPUs (AMD EPYC, Intel Xeon).", "HSE06 levels in VASP, 4 runs (97 to 103 atoms): 143 to 294 s each on 16 vCPUs (AMD EPYC, Intel Xeon).", "r²SCAN optical spectrum in VASP, 4 runs (97 to 103 atoms): 416 to 767 s each on 16 vCPUs (AMD EPYC, Intel Xeon).", "r²SCAN response to a field in VASP (again, by damped steps, as the Born charges had missed their sum rule), 3 runs (97 to 103 atoms): 2,456 to 3,019 s each on 16 vCPUs (AMD EPYC)."]}